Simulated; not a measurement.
{"material": "amorphous Si₆₈Y₂₄Sr₈ oxide", "nominal_atomic_percent": {"O": 64.29, "Si": 24.29, "Sr": 2.86, "Y": 8.57}, "how_its_cells_were_made": "The learned potential PET-MAD-S 1.6 cooled 6 melts of about 98 atoms (starting temperature 3900 to 4500 K) at 85 to 99 K/ps, with its pressure corrected to DFT's, to 45% of their starting temperature, and then to 300 K in a few ps. VASP, in r²SCAN+rVV10 without spin, then relaxed each glass's atoms and volume at 0 K. Springs kept the hot anions from pairing. So fast a quench leaves more disorder than a real glass has, and the composition may really crystallise or unmix.", "cell": "Number 4 of 6. One cell's values scatter about the glass's.", "atoms_in_the_cell": {"O": 63, "Si": 24, "Sr": 3, "Y": 8}, "structure": {"method": "A learned potential's quench, last relaxed in r²SCAN+rVV10 by our DFT code.", "cubic_cell_side_angstrom": 11.043, "positions_angstrom": {"O": [[9.09, 4.92, 9.41], [0.7, 6.0, 9.72], [10.93, 9.27, 6.78], [7.4, 1.69, 0.83], [2.64, 9.52, 0.74], [10.33, 8.6, 10.7], [9.08, 1.8, 5.47], [2.93, 8.08, 9.64], [7.16, 3.2, 9.25], [10.26, 2.42, 9.83], [5.87, 2.23, 2.9], [3.68, 4.16, 6.75], [0.7, 4.08, 5.83], [4.34, 9.36, 7.78], [10.87, 4.66, 0.76], [7.18, 4.94, 0.74], [2.7, 1.75, 7.32], [9.3, 10.94, 9.89], [6.92, 3.5, 5.29], [8.0, 8.73, 3.27], [4.7, 2.65, 8.61], [9.36, 5.13, 5.02], [4.86, 5.29, 2.19], [8.56, 3.22, 2.41], [0.93, 7.21, 1.03], [10.44, 0.57, 3.51], [4.12, 6.66, 7.68], [2.17, 3.64, 8.97], [1.44, 1.77, 4.98], [0.21, 3.53, 3.28], [4.1, 1.47, 5.15], [2.4, 5.18, 0.88], [3.79, 0.82, 0.77], [6.92, 1.7, 7.12], [1.53, 0.49, 2.05], [9.53, 7.12, 1.81], [0.41, 6.28, 4.35], [10.74, 6.02, 7.12], [2.76, 6.71, 3.07], [2.57, 6.25, 5.66], [2.72, 3.74, 3.84], [6.49, 7.38, 1.54], [7.83, 0.82, 3.39], [1.64, 8.53, 4.74], [6.1, 9.98, 2.12], [5.08, 5.67, 5.28], [8.58, 8.63, 8.92], [6.98, 5.47, 7.68], [3.6, 10.44, 3.1], [10.84, 9.49, 2.0], [1.99, 8.25, 7.37], [3.99, 7.24, 0.81], [7.93, 9.39, 0.51], [4.96, 9.42, 10.55], [8.93, 10.25, 5.17], [7.27, 5.59, 3.3], [7.96, 7.88, 5.86], [0.95, 0.37, 9.89], [2.24, 10.62, 6.13], [10.39, 0.97, 0.92], [8.79, 3.57, 7.27], [6.09, 0.61, 9.25], [6.4, 9.8, 5.21]], "Si": [[2.96, 10.8, 1.71], [7.82, 9.1, 4.84], [3.91, 5.74, 6.37], [10.62, 8.09, 1.22], [3.47, 6.09, 1.77], [7.93, 2.65, 6.21], [1.89, 6.98, 4.39], [7.43, 2.09, 2.41], [6.49, 5.79, 1.9], [9.12, 0.59, 4.4], [3.45, 8.09, 8.09], [3.7, 8.55, 11.0], [6.21, 2.04, 8.56], [7.93, 4.46, 8.41], [3.28, 3.14, 7.96], [1.27, 3.3, 4.45], [7.16, 8.79, 1.89], [1.37, 9.25, 6.19], [10.56, 0.88, 10.28], [10.81, 5.42, 5.63], [0.91, 5.78, 0.26], [8.95, 9.4, 10.27], [11.02, 0.05, 2.11], [2.65, 1.11, 5.8]], "Sr": [[6.68, 9.59, 7.69], [1.58, 2.86, 1.32], [3.15, 0.05, 9.21]], "Y": [[5.39, 0.11, 3.91], [4.84, 3.61, 4.28], [5.88, 0.17, 0.34], [8.64, 3.48, 0.1], [7.3, 5.84, 5.53], [10.7, 7.82, 8.37], [9.6, 5.14, 2.82], [0.05, 4.17, 8.56]]}}, "density": {"method": "The volume that VASP's r²SCAN+rVV10 gave after the learned potential's quench.", "known_error": "It was 4% from the measured density (root mean square) in 45 oxide glasses and dense films.", "g_per_cm3": 3.28}, "thermal_conductivity": {"method": "Calculated by the harmonic theory of Allen and Feldman, in r²SCAN+rVV10 without spin, by our plane-wave PAW DFT code. That relaxed the cell's atoms again at its volume, to 0.003 eV/Å, and found its force constants by perturbation theory, at 500 eV and Γ. They were interpolated to 4×4×4 wavevectors, with the long-ranged forces of the Born charges. A mode's diffusivity sums its couplings to the others by the heat flux, and we gave that sum's delta function a Gaussian's standard deviation of 1.4 meV, which is four spacings of the lower half of the modes. The modes have Bose–Einstein statistics, and the structure is frozen at every temperature. Anharmonicity, the long free paths of sound waves, any electrons' heat and a film's interfaces are left out.", "known_error": "It usually reads low, and it failed its check on films. For about 55 bulk oxide glasses at room temperature, it gave a median 0.8 of the measured value, and 0.65 to 1.1 for eight in ten. About a quarter of those were measured as diffusivities, which we multiplied by our own heat capacities. For 19 oxide and nitride films the median was 0.8 too, but that range was 0.5 to 1.6, and it predicted the changes between one laboratory's films no better than assuming none. In–Zn and In–Ga–Zn oxides read 0.45 to 0.75, and no oxide of Hf or Zr could be checked. Other temperatures are nearly unchecked, and the cold values can be much lower still, as Si₃N₄'s was at 100 K.", "at_300_k_w_per_m_k": 0.706, "along_x_y_and_z_at_300_k_w_per_m_k": [0.664, 0.786, 0.669], "by_temperature_w_per_m_k": {"100 K": 0.394, "150 K": 0.519, "200 K": 0.602, "250 K": 0.662, "300 K": 0.706, "400 K": 0.768, "500 K": 0.808, "600 K": 0.834}}, "dielectric_response": {"method": "Perturbation theory in r²SCAN+rVV10 by our DFT code, on a shifted 2×2×2 mesh, with the ions' part from the harmonic modes at Γ. One soft mode can dominate that part in a cell.", "known_error": "These weren't themselves checked against measurements. In 356 oxide cells both constants were a median 2% above those of a method in VASP, whose static constant erred by about 25% against measured oxides. That one was 1.6 to 1.8 times too high for five of nine films with much La or Zr, and only 0.4 to 0.6 of the four highest measured constants, those of Nb₂O₅, SrTa₂O₆, LaLuO₃ and a bismuth borate.", "electronic_dielectric_constant": 2.68, "static_dielectric_constant": 7.96, "mean_born_charges_e": {"O": -1.8, "Si": 3.22, "Sr": 2.47, "Y": 3.6}}, "run_times": ["r²SCAN+rVV10 relaxation, perturbation theory with a field and Allen–Feldman sums in our DFT code (98 atoms): 487 s on 16 vCPUs (AMD EPYC)."]}